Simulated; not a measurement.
{"subject": "Diffusion of P along the Σ9 (114)[1-10] symmetric tilt boundary of Ir (fcc)", "series": ["Solutes and the host's own atoms diffusing along the Σ9 (114)[1-10] symmetric tilt boundary of Ir (fcc), in which the moving element changes", "Diffusion of P along grain boundaries of Ir (fcc), in which the boundary changes", "Diffusion of P along the Σ9 (114)[1-10] symmetric tilt boundary of metals, in which the host changes"], "method": "Plane-wave PAW r²SCAN, at a cutoff of 570 eV, with no spin–orbit coupling, zero-point energy, tunnelling or entropy. The periodic cell has 200 sites and one defect, 10.9 Å from its images. Its size is fixed, as are the atoms at its second boundary, 11.6 Å away. The perfect crystal's cell has 108 sites, and meshes that are about as dense. A learned potential proposed the defect's forms and the hops between them, some of several atoms at once, within about 4.5 Å of the boundary. An optimiser of ours then relaxed on r²SCAN's forces the forms that might be lowest, and the forms and saddles of the lowest routes, aiming at 0.03 eV/Å, on 4 k-points and with a Gaussian smearing of 0.25 eV. Those runs had no spin. It passed by those of the host's hops that the potential, corrected by the case's DFT results, put about 0.3 eV or more under their route's top. For some lesser hop it found only a path that stays under the route's top, and no saddle. Hops in which atoms pass from site to site in a ring round the cell were left out. Each relaxed hop was traced from end to end, in steps that move no atom by more than about 1 Å, so a short one may have no points but its ends and its top. No frequencies were calculated. Each energy is a single point on 21 k-points, with a search for lower electronic states, extrapolated from a smearing of 0.15 eV. There the program solves a few k-points and interpolates to the rest, and the search's trials take a coarser mesh. The other methods are such single points on r²SCAN's deciding structures, on 21 k-points, scaled to their own volume of Ir: PBEsol (330 eV, lengths × 0.9959) and RPBE (330 eV, lengths × 1.011). Lengths, charges and moments are r²SCAN's. A route is a chain of hops that carries P on without end, at least partly along the named direction, and its migration barrier is its highest point over that defect's lowest form. A guest and its vacancy or extra atom travel together, within about half the cell's width, so routes on which they part are left out. Each activation energy counts from the lowest state in its own cell, so where the boundary binds the mover it can have a higher one than the crystal and still carry more. An activation energy adds the cost of forming that defect from the lowest state of P in the same cell, with the host's atoms taken from or given to the perfect crystal.", "known_errors": "In random cases without a gap, a second search, twice as hard and on another potential, changed the easiest direction's value by 0.03 eV on average (2% of the mean value), and by over 0.1 eV in 4 of 32, and the other direction's by 0.02 eV on average (1% of the mean value), and by over 0.1 eV in 3 of 32. In tests, mostly of metals' grain boundaries, a new search in a cell of about twice the area changed the easiest direction's value by 0.15 eV on average (8% of the mean value), and by over 0.1 eV in 7 of 12, and the other direction's by 0.13 eV on average (6% of the mean value), and by over 0.1 eV in 3 of 11. One ordered boundary or interface at 0 K isn't a real one, which is more disordered and has many routes.", "lab_check": "This sort missed its lab check, of activation energies in metals. Differences between guests in one metal were off by 0.41 eV, or 148% of their measured size. Differences between metals' self-diffusion were off by 0.50 eV, or 54% of their measured size. Most guests' measurements are of the triple product, which includes segregation, and were compared with the route's top over the guest in the perfect crystal. The median of three of our higher-energy boundaries stood for a polycrystal. Each was taken in its easiest direction, though a real polycrystal needs the harder ones too.", "clean_boundary": {"method": "r²SCAN", "crystal": "fcc", "sigma": 9, "disorientation_deg": 38.94, "energy_J_m2": 1.63, "excess_volume_A": 0.31, "work_of_separation_J_m2": 4.76, "roomiest_hole_radius_A": 2.07, "roomiest_hole_radius_in_the_bulk_A": 1.92, "repeat_in_coincidence_cells": 1, "found_by": "A search of 18,417 trials on interatomic potentials, ranked by the learned PET-MAD, varied the grains' slide, the boundary's number of atoms and its repeat, at the crystal's composition. r²SCAN relaxed the lowest candidates, and this is the lowest of those that ended soundly, or the simplest that ties with it. Another form lies within 3% of its energy."}, "in_the_perfect_crystal": [{"defect": "P on a site", "searched": {"PET-MAD": {"starts": 5, "forms": 1}, "r²SCAN": {"forms": 1}}, "forms": [{"form": "A", "P": {"neighbours_A": {"Ir": [2.43, 2.43, 2.43, 2.44]}, "next_atom_beyond_those_A": 2.73, "Voronoi_volume_A3": 14.0, "from_the_nearest_Ir_site_A": 0.44, "Bader_charge_e": 0.17}, "over_the_lowest_form_eV": {"r²SCAN": 0.0}}], "lowest_form_over_the_lowest_state_of_P_here_eV": {"r²SCAN": 0.0, "PBEsol": 0.0, "RPBE": 0.0}}, {"defect": "P in place of Ir, with one Ir vacancy", "searched": {"PET-MAD": {"starts": 20, "forms": 5, "paths": 14}, "r²SCAN": {"forms": 1, "paths": 1}}, "forms": [{"form": "A", "P": {"neighbours_A": {"Ir": [2.29, 2.29, 2.29, 2.29]}, "next_atom_beyond_those_A": 3.05, "Voronoi_volume_A3": 16.6, "from_the_nearest_Ir_site_A": 1.36, "Bader_charge_e": 0.39}, "emptiest_Ir_site_before_it_was_emptied": {"neighbours_A": {"Ir": [2.72, 2.72, 2.72, 2.72, 2.72, 2.72, 2.72, 2.72, 2.72, 2.72, 2.72, 2.72]}, "next_atom_beyond_those_A": 3.84, "Voronoi_volume_A3": 14.2}, "nearest_atom_to_that_site_now_A": 1.36, "P_to_that_A": 1.36, "over_the_lowest_form_eV": {"r²SCAN": 0.0}}], "lowest_form_over_the_lowest_state_of_P_here_eV": {"r²SCAN": 0.58, "PBEsol": 1.0, "RPBE": 0.66}, "main_hops": [{"hop": 1, "between_forms": ["A", "A"], "atoms_that_move_A": [["Ir", 2.6], ["P", 1.36]], "P_at_the_top": {"neighbours_A": {"Ir": [2.22, 2.35, 2.35, 2.35, 2.35]}, "next_atom_beyond_those_A": 2.78, "Voronoi_volume_A3": 12.6, "Bader_charge_e": 0.3}, "top_over_its_two_ends_eV": {"r²SCAN": [1.55, 1.55]}, "top_over_the_lowest_form_eV": {"r²SCAN": 1.55}}], "lowest_route_in_any_direction": {"hops_in_a_repeat": 2, "repeat_A": 2.72, "highest_hop": 1, "migration_barrier_eV": {"r²SCAN": 1.55, "PBEsol": 1.59, "RPBE": 1.4}}}, {"defect": "P as an interstitial, or on a site beside an interstitial Ir atom", "not_calculated": "The learned potential put this defect's forms, and any routes that it found, over 1 eV above another's."}], "at_the_boundary": [{"defect": "P on a site", "searched": {"PET-MAD": {"starts": 35, "forms": 19}, "r²SCAN": {"forms": 3}}, "forms": [{"form": "A", "P": {"height_A": 0.56, "neighbours_A": {"Ir": [2.3, 2.31, 2.35, 2.35, 2.36, 2.36]}, "next_atom_beyond_those_A": 3.13, "Voronoi_volume_A3": 13.9, "from_the_nearest_Ir_site_A": 1.47, "Bader_charge_e": 0.31}, "over_the_lowest_form_eV": {"r²SCAN": 0.0}}], "lowest_form_over_the_lowest_state_of_P_here_eV": {"r²SCAN": 0.0, "PBEsol": 0.0, "RPBE": 0.0}}, {"defect": "P in place of Ir, with one Ir vacancy", "searched": {"PET-MAD": {"starts": 292, "forms": 334, "paths": 1000}, "r²SCAN": {"forms": 31, "paths": 22, "further_tops_looked_at": 20}}, "forms": [{"form": "A", "P": {"height_A": 0.34, "neighbours_A": {"Ir": [2.24, 2.27, 2.29, 2.37]}, "next_atom_beyond_those_A": 2.93, "Voronoi_volume_A3": 16.0, "from_the_nearest_Ir_site_A": 0.78, "Bader_charge_e": 0.3}, "emptiest_Ir_site_before_it_was_emptied": {"height_A": 0.51, "neighbours_A": {"Ir": [2.61, 2.61, 2.61, 2.61, 2.69, 2.69, 2.72, 2.72, 2.87, 2.87, 2.93]}, "next_atom_beyond_those_A": 3.62, "Voronoi_volume_A3": 15.0}, "nearest_atom_to_that_site_now_A": 2.23, "P_to_that_A": 2.23, "over_the_lowest_form_eV": {"r²SCAN": 0.0}}, {"form": "B", "P": {"height_A": 0.7, "neighbours_A": {"Ir": [2.27, 2.28, 2.28, 2.36, 2.5]}, "next_atom_beyond_those_A": 2.97, "Voronoi_volume_A3": 16.5, "from_the_nearest_Ir_site_A": 1.66, "Bader_charge_e": 0.32}, "emptiest_Ir_site_before_it_was_emptied": {"height_A": 2.2, "neighbours_A": {"Ir": [2.7, 2.7, 2.7, 2.72, 2.72, 2.74, 2.75, 2.75, 2.77, 2.77, 3.0]}, "next_atom_beyond_those_A": 3.62, "Voronoi_volume_A3": 15.8}, "nearest_atom_to_that_site_now_A": 2.1, "P_to_that_A": 2.1, "over_the_lowest_form_eV": {"r²SCAN": 0.03}}, {"form": "C", "P": {"height_A": 0.64, "neighbours_A": {"Ir": [2.28, 2.28, 2.28, 2.34]}, "next_atom_beyond_those_A": 3.04, "Voronoi_volume_A3": 16.9, "from_the_nearest_Ir_site_A": 1.45, "Bader_charge_e": 0.33}, "emptiest_Ir_site_before_it_was_emptied": {"height_A": 1.62, "neighbours_A": {"Ir": [2.61, 2.61, 2.63, 2.63, 2.68, 2.68, 2.7, 2.72, 2.72, 2.77, 2.77]}, "next_atom_beyond_those_A": 3.67, "Voronoi_volume_A3": 14.3}, "nearest_atom_to_that_site_now_A": 1.6, "P_to_that_A": 1.6, "over_the_lowest_form_eV": {"r²SCAN": 0.05}}, {"form": "D", "P": {"height_A": 0.36, "neighbours_A": {"Ir": [2.27, 2.31, 2.36, 2.47, 2.47, 2.53]}, "next_atom_beyond_those_A": 3.12, "Voronoi_volume_A3": 15.3, "from_the_nearest_Ir_site_A": 1.38, "Bader_charge_e": 0.26}, "emptiest_Ir_site_before_it_was_emptied": {"height_A": 0.78, "neighbours_A": {"Ir": [2.65, 2.67, 2.67, 2.69, 2.69, 2.72, 2.72, 2.83, 2.83, 2.84, 3.0]}, "next_atom_beyond_those_A": 3.8, "Voronoi_volume_A3": 15.6}, "nearest_atom_to_that_site_now_A": 1.96, "P_to_that_A": 2.06, "over_the_lowest_form_eV": {"r²SCAN": 0.47}}, {"form": "E", "P": {"height_A": 0.89, "neighbours_A": {"Ir": [2.29, 2.38, 2.41, 2.43, 2.47, 2.49]}, "next_atom_beyond_those_A": 2.84, "Voronoi_volume_A3": 13.8, "from_the_nearest_Ir_site_A": 0.58, "Bader_charge_e": 0.23}, "emptiest_Ir_site_before_it_was_emptied": {"height_A": 0.51, "neighbours_A": {"Ir": [2.61, 2.61, 2.61, 2.61, 2.69, 2.69, 2.72, 2.72, 2.87, 2.87, 2.93]}, "next_atom_beyond_those_A": 3.62, "Voronoi_volume_A3": 15.0}, "nearest_atom_to_that_site_now_A": 2.39, "P_to_that_A": 3.2, "host_atoms_well_off_their_sites": 1, "over_the_lowest_form_eV": {"r²SCAN": 0.66}}, {"form": "F", "P": {"height_A": 0.94, "neighbours_A": {"Ir": [2.34, 2.36, 2.42, 2.44, 2.46, 2.49, 2.56]}, "next_atom_beyond_those_A": 2.92, "Voronoi_volume_A3": 13.3, "from_the_nearest_Ir_site_A": 0.59, "Bader_charge_e": 0.22}, "emptiest_Ir_site_before_it_was_emptied": {"height_A": 0.78, "neighbours_A": {"Ir": [2.65, 2.67, 2.67, 2.69, 2.69, 2.72, 2.72, 2.83, 2.83, 2.84, 3.0]}, "next_atom_beyond_those_A": 3.8, "Voronoi_volume_A3": 15.6}, "nearest_atom_to_that_site_now_A": 1.9, "P_to_that_A": 2.75, "host_atoms_well_off_their_sites": 1, "over_the_lowest_form_eV": {"r²SCAN": 0.68}}, {"form": "G", "P": {"height_A": 1.13, "neighbours_A": {"Ir": [2.33, 2.33, 2.48, 2.48, 2.6, 2.6, 2.86, 2.86]}, "next_atom_beyond_those_A": 3.28, "Voronoi_volume_A3": 15.8, "from_the_nearest_Ir_site_A": 0.5, "Bader_charge_e": 0.16}, "emptiest_Ir_site_before_it_was_emptied": {"height_A": 1.81, "neighbours_A": {"Ir": [2.65, 2.69, 2.69, 2.72, 2.72, 2.74, 2.74, 2.74, 2.78, 2.78, 2.82]}, "next_atom_beyond_those_A": 3.8, "Voronoi_volume_A3": 15.2}, "nearest_atom_to_that_site_now_A": 2.53, "P_to_that_A": 3.08, "over_the_lowest_form_eV": {"r²SCAN": 1.61}}, {"form": "H", "P": {"height_A": 0.66, "neighbours_A": {"Ir": [2.26, 2.32, 2.39, 2.41]}, "next_atom_beyond_those_A": 2.78, "Voronoi_volume_A3": 17.2, "from_the_nearest_Ir_site_A": 1.3, "Bader_charge_e": 0.28}, "emptiest_Ir_site_before_it_was_emptied": {"height_A": 1.81, "neighbours_A": {"Ir": [2.65, 2.69, 2.69, 2.72, 2.72, 2.74, 2.74, 2.74, 2.78, 2.78, 2.82]}, "next_atom_beyond_those_A": 3.8, "Voronoi_volume_A3": 15.2}, "nearest_atom_to_that_site_now_A": 2.05, "P_to_that_A": 2.05, "over_the_lowest_form_eV": {"r²SCAN": 1.62}}, {"form": "I", "P": {"height_A": 1.81, "neighbours_A": {"Ir": [2.32, 2.34, 2.41, 2.42, 2.51]}, "next_atom_beyond_those_A": 2.95, "Voronoi_volume_A3": 15.0, "from_the_nearest_Ir_site_A": 0.49, "Bader_charge_e": 0.24}, "emptiest_Ir_site_before_it_was_emptied": {"height_A": 3.12, "neighbours_A": {"Ir": [2.69, 2.69, 2.71, 2.71, 2.72, 2.72, 2.73, 2.73, 2.73, 2.74, 2.74, 2.74]}, "next_atom_beyond_those_A": 3.85, "Voronoi_volume_A3": 14.3}, "nearest_atom_to_that_site_now_A": 2.46, "P_to_that_A": 2.46, "over_the_lowest_form_eV": {"r²SCAN": 1.71}}, {"form": "J", "P": {"height_A": 2.17, "neighbours_A": {"Ir": [2.43, 2.44, 2.51, 2.61, 2.63, 2.64, 2.73, 2.75]}, "next_atom_beyond_those_A": 3.15, "Voronoi_volume_A3": 16.0, "from_the_nearest_Ir_site_A": 0.39, "Bader_charge_e": 0.11}, "emptiest_Ir_site_before_it_was_emptied": {"height_A": 0.88, "neighbours_A": {"Ir": [2.67, 2.67, 2.7, 2.7, 2.71, 2.71, 2.72, 2.72, 2.74, 2.74]}, "next_atom_beyond_those_A": 3.39, "Voronoi_volume_A3": 15.4}, "nearest_atom_to_that_site_now_A": 2.54, "P_to_that_A": 3.02, "over_the_lowest_form_eV": {"r²SCAN": 1.93}}], "lowest_form_over_the_lowest_state_of_P_here_eV": {"r²SCAN": 0.98, "PBEsol": 1.2, "RPBE": 0.95}, "main_hops": [{"hop": 1, "between_forms": ["E", "D"], "atoms_that_move_A": [["P", 2.5]], "P_at_the_top": {"height_A": 0.44, "neighbours_A": {"Ir": [2.24, 2.36, 2.37, 2.57, 2.6, 2.86]}, "next_atom_beyond_those_A": 2.93, "Voronoi_volume_A3": 15.3, "Bader_charge_e": 0.25}, "top_over_its_two_ends_eV": {"r²SCAN": [0.36, 0.55]}, "top_over_the_lowest_form_eV": {"r²SCAN": 1.02}}, {"hop": 2, "between_forms": ["E", "F"], "atoms_that_move_A": [["Ir", 1.92]], "Ir_at_the_top": {"height_A": 0.35, "neighbours_A": {"P": [2.45], "Ir": [2.66, 2.67, 2.71, 2.74, 2.88, 3.03]}, "next_atom_beyond_those_A": 3.23, "Voronoi_volume_A3": 18.4, "Bader_charge_e": 0.02}, "top_over_its_two_ends_eV": {"r²SCAN": [0.53, 0.52]}, "top_over_the_lowest_form_eV": {"r²SCAN": 1.2}}, {"hop": 3, "between_forms": ["G", "H"], "atoms_that_move_A": [["P", 1.71]], "P_at_the_top": {"height_A": 0.42, "neighbours_A": {"Ir": [2.34, 2.41, 2.43, 2.63, 2.84, 2.94]}, "next_atom_beyond_those_A": 3.03, "Voronoi_volume_A3": 16.8, "Bader_charge_e": 0.17}, "top_over_its_two_ends_eV": {"r²SCAN": [0.52, 0.52]}, "top_over_the_lowest_form_eV": {"r²SCAN": 2.13}}, {"hop": 4, "between_forms": ["one that isn't listed", "one that isn't listed"], "atoms_that_move_A": [["Ir", 2.61]], "Ir_at_the_top": {"height_A": 0.49, "neighbours_A": {"P": [2.28], "Ir": [2.59, 2.63, 2.74, 2.82, 2.86, 2.87, 2.9]}, "next_atom_beyond_those_A": 3.27, "Voronoi_volume_A3": 18.4, "Bader_charge_e": -0.01}, "top_over_the_lowest_form_eV": {"r²SCAN": 2.62}}, {"hop": 5, "between_forms": ["I", "J"], "atoms_that_move_A": [["Ir", 2.54]], "Ir_at_the_top": {"height_A": 1.73, "neighbours_A": {"P": [2.23], "Ir": [2.55, 2.58, 2.58]}, "next_atom_beyond_those_A": 2.84, "Voronoi_volume_A3": 19.0, "Bader_charge_e": -0.03}, "top_over_its_two_ends_eV": {"r²SCAN": [0.98, 0.76]}, "top_over_the_lowest_form_eV": {"r²SCAN": 2.69}}], "lowest_route_along_[1-10]": {"hops_in_a_repeat": 9, "repeat_A": {"[1-10]": 2.72, "[22-1]": 0.0}, "highest_hop": 2, "migration_barrier_eV": {"r²SCAN": 1.2, "PBEsol": 1.22, "RPBE": 1.13}}, "lowest_route_along_[22-1]": {"hops_in_a_repeat": 26, "repeat_A": {"[1-10]": 0.0, "[22-1]": 11.53}, "highest_hop": 5, "migration_barrier_eV": {"r²SCAN": 2.69, "PBEsol": 2.88, "RPBE": 2.49}}}, {"defect": "P as an interstitial, or on a site beside an interstitial Ir atom", "searched": {"PET-MAD": {"starts": 213, "forms": 78, "paths": 352}, "r²SCAN": {"forms": 11, "paths": 9, "further_tops_looked_at": 16}}, "forms": [{"form": "A", "P": {"height_A": 0.65, "neighbours_A": {"Ir": [2.23, 2.23, 2.25, 2.25, 2.31, 2.43]}, "next_atom_beyond_those_A": 3.13, "Voronoi_volume_A3": 12.0, "from_the_nearest_Ir_site_A": 1.97, "Bader_charge_e": 0.42}, "over_the_lowest_form_eV": {"r²SCAN": 0.0}}, {"form": "B", "P": {"height_A": 0.39, "neighbours_A": {"Ir": [2.16, 2.18, 2.23, 2.24, 2.32]}, "next_atom_beyond_those_A": 3.15, "Voronoi_volume_A3": 12.9, "from_the_nearest_Ir_site_A": 1.63, "Bader_charge_e": 0.54}, "over_the_lowest_form_eV": {"r²SCAN": 0.61}}, {"form": "C", "P": {"height_A": 1.01, "neighbours_A": {"Ir": [2.2, 2.28, 2.28, 2.33, 2.33, 2.59]}, "next_atom_beyond_those_A": 3.0, "Voronoi_volume_A3": 12.2, "from_the_nearest_Ir_site_A": 0.84, "Bader_charge_e": 0.35}, "Ir_atom_farthest_off_a_site": {"height_A": 0.36, "neighbours_A": {"P": [2.2], "Ir": [2.52, 2.52, 2.59, 2.6, 2.61, 2.61, 2.83, 2.94, 2.94]}, "next_atom_beyond_those_A": 3.38, "Voronoi_volume_A3": 13.4, "from_the_nearest_Ir_site_A": 1.36}, "P_to_that_A": 2.2, "host_atoms_well_off_their_sites": 1, "over_the_lowest_form_eV": {"r²SCAN": 1.5}}, {"form": "D", "P": {"height_A": 0.86, "neighbours_A": {"Ir": [2.11, 2.2, 2.2, 2.27, 2.34]}, "next_atom_beyond_those_A": 2.88, "Voronoi_volume_A3": 12.1, "from_the_nearest_Ir_site_A": 0.97, "Bader_charge_e": 0.59}, "Ir_atom_farthest_off_a_site": {"height_A": 0.29, "neighbours_A": {"P": [2.11], "Ir": [2.45, 2.45, 2.57, 2.57, 2.61, 2.69, 2.88, 2.89]}, "next_atom_beyond_those_A": 3.51, "Voronoi_volume_A3": 13.2, "from_the_nearest_Ir_site_A": 1.16}, "P_to_that_A": 2.11, "host_atoms_well_off_their_sites": 1, "over_the_lowest_form_eV": {"r²SCAN": 2.88}}], "lowest_form_over_the_lowest_state_of_P_here_eV": {"r²SCAN": 0.28, "PBEsol": 0.33, "RPBE": 0.25}, "main_hops": [{"hop": 1, "between_forms": ["A", "B"], "atoms_that_move_A": [["P", 1.59]], "P_at_the_top": {"height_A": 0.47, "neighbours_A": {"Ir": [2.16, 2.16, 2.18, 2.37, 2.52, 2.66]}, "next_atom_beyond_those_A": 2.89, "Voronoi_volume_A3": 12.5, "Bader_charge_e": 0.46}, "top_over_its_two_ends_eV": {"r²SCAN": [0.8, 0.19]}, "top_over_the_lowest_form_eV": {"r²SCAN": 0.8}}, {"hop": 2, "between_forms": ["one that isn't listed", "D"], "atoms_that_move_A": [["P", 2.61], ["Ir", 1.18]], "P_at_the_top": {"height_A": 1.19, "neighbours_A": {"Ir": [2.17, 2.17, 2.19, 2.28]}, "next_atom_beyond_those_A": 2.62, "Voronoi_volume_A3": 12.4, "Bader_charge_e": 0.5}, "top_over_the_lowest_form_eV": {"r²SCAN": 3.3}}, {"hop": 3, "between_forms": ["C", "one that isn't listed"], "atoms_that_move_A": [["P", 2.72], ["Ir", 1.53]], "P_at_the_top": {"height_A": 1.27, "neighbours_A": {"Ir": [2.09, 2.14, 2.14]}, "next_atom_beyond_those_A": 2.53, "Voronoi_volume_A3": 13.4, "Bader_charge_e": 0.53}, "top_over_the_lowest_form_eV": {"r²SCAN": 3.32}}, {"hop": 4, "between_forms": ["C", "D"], "atoms_that_move_A": [["P", 2.23], ["Ir", 1.41], ["Ir", 1.16]], "P_at_the_top": {"height_A": 0.25, "neighbours_A": {"Ir": [2.12, 2.23, 2.24, 2.24, 2.5, 2.51]}, "next_atom_beyond_those_A": 2.85, "Voronoi_volume_A3": 11.9, "Bader_charge_e": 0.44}, "top_over_its_two_ends_eV": {"r²SCAN": [1.86, 0.48]}, "top_over_the_lowest_form_eV": {"r²SCAN": 3.36}}], "lowest_route_along_[1-10]": {"hops_in_a_repeat": 2, "repeat_A": {"[1-10]": 2.72, "[22-1]": 0.0}, "highest_hop": 1, "migration_barrier_eV": {"r²SCAN": 0.8, "PBEsol": 0.77, "RPBE": 0.72}}, "lowest_route_along_[22-1]": {"hops_in_a_repeat": 8, "repeat_A": {"[1-10]": 2.72, "[22-1]": 11.54}, "highest_hop": 4, "migration_barrier_eV": {"r²SCAN": 3.36, "PBEsol": 3.51, "RPBE": 3.1}}}], "result": {"in the perfect crystal": {"carried_in_r²SCAN_by": "P in place of Ir, with one Ir vacancy", "activation_energy_eV": {"r²SCAN": 2.13, "PBEsol": 2.59, "RPBE": 2.06}}, "along [1-10]": {"carried_in_r²SCAN_by": "P as an interstitial, or on a site beside an interstitial Ir atom", "activation_energy_eV": {"r²SCAN": 1.08, "PBEsol": 1.1, "RPBE": 0.98}}, "along [22-1]": {"carried_in_r²SCAN_by": "P as an interstitial, or on a site beside an interstitial Ir atom", "activation_energy_eV": {"r²SCAN": 3.64, "PBEsol": 3.84, "RPBE": 3.35}}, "segregation_energy_eV_negative_if_bound": {"r²SCAN": -2.23, "PBEsol": -2.13, "RPBE": -2.04}, "easiest_top_over_the_lowest_state_in_the_perfect_crystal_eV": {"r²SCAN": -1.15, "PBEsol": -1.03, "RPBE": -1.06}, "easiest_direction_less_the_perfect_crystal_eV": {"r²SCAN": -1.05, "PBEsol": -1.49, "RPBE": -1.08}, "agreement": "The methods agree on the sign. In r²SCAN, PBEsol and RPBE the activation energy is lower along the boundary. They span 0.44 eV, or 30% of the largest.", "with_the_segregation_energy_counted": {"about": "That difference plus the segregation energy is the change in the activation energy of the flux of P, while it's dilute and in equilibrium with the perfect crystal. A strongly bound one soon fills its sites, and then gains less.", "easiest_direction_less_the_perfect_crystal_eV": {"r²SCAN": -3.28, "PBEsol": -3.62, "RPBE": -3.12}, "agreement": "The methods agree on the sign. In r²SCAN, PBEsol and RPBE that flux has a lower activation energy along the boundary. They span 0.50 eV, or 14% of the largest."}, "log10_rates": {"about": "The common logarithm of (kT/h) exp(−E/kT), per second, with that activation energy as E. The prefactor is assumed, and entropies and correlation are left out, so it may be off by a few powers of ten.", "at_100_C": {"easiest direction": {"r²SCAN": -1.7, "PBEsol": -2.0, "RPBE": -0.3, "spread": 1.7}, "perfect crystal": {"r²SCAN": -15.9, "PBEsol": -22.1, "RPBE": -14.9, "spread": 7.2}}, "at_400_C": {"easiest direction": {"r²SCAN": 5.1, "PBEsol": 4.9, "RPBE": 5.8, "spread": 0.9}, "perfect crystal": {"r²SCAN": -2.8, "PBEsol": -6.2, "RPBE": -2.3, "spread": 3.9}}}}, "structures": {"of": "P as an interstitial, or on a site beside an interstitial Ir atom, at the boundary, relaxed in r²SCAN", "cell_A": [[10.8752, 0.0, 0.0], [5.4376, 11.5349, 0.0], [0.0, 0.0, 23.2829]], "boundary_at_z_A": 11.64, "symbols": "Ir Ir Ir Ir Ir Ir Ir Ir Ir Ir Ir Ir Ir Ir Ir Ir Ir Ir Ir Ir Ir Ir Ir Ir Ir Ir Ir Ir Ir Ir Ir Ir Ir Ir Ir Ir Ir Ir Ir Ir Ir Ir Ir Ir Ir Ir Ir Ir Ir Ir Ir Ir Ir Ir Ir Ir Ir Ir Ir Ir Ir Ir Ir Ir Ir Ir Ir Ir Ir Ir Ir Ir Ir Ir Ir Ir Ir Ir Ir Ir Ir Ir Ir Ir Ir Ir Ir Ir Ir Ir Ir Ir Ir Ir Ir Ir Ir Ir Ir Ir Ir Ir Ir Ir Ir Ir Ir Ir Ir Ir Ir Ir Ir Ir Ir Ir Ir Ir Ir Ir Ir Ir Ir Ir Ir Ir Ir Ir Ir Ir Ir Ir Ir Ir Ir Ir Ir Ir Ir Ir Ir Ir Ir Ir Ir Ir Ir Ir Ir Ir Ir Ir Ir Ir Ir Ir Ir Ir Ir Ir Ir Ir Ir Ir Ir Ir Ir Ir Ir Ir Ir Ir Ir Ir Ir Ir Ir Ir Ir Ir Ir Ir Ir Ir Ir Ir Ir Ir Ir Ir Ir Ir Ir Ir Ir Ir Ir Ir Ir Ir P", "lowest_form_A": [[2.04, 9.46, 0.51], [0.68, 4.57, 0.57], [0.68, 0.23, 0.78], [0.68, 7.23, 1.7], [2.04, 2.5, 1.78], [2.04, 4.4, 21.48], [0.68, 8.8, 21.66], [2.04, 1.82, 22.41], [2.04, 6.69, 22.83], [4.76, 9.46, 0.51], [3.4, 4.57, 0.57], [3.4, 0.23, 0.78], [3.4, 7.23, 1.7], [4.76, 2.5, 1.78], [4.76, 4.4, 21.48], [3.4, 8.8, 21.66], [4.76, 1.82, 22.41], [4.76, 6.69, 22.83], [7.48, 9.46, 0.51], [6.12, 4.57, 0.57], [6.12, 0.23, 0.78], [6.12, 7.23, 1.7], [7.48, 2.5, 1.78], [7.48, 4.4, 21.48], [6.12, 8.8, 21.66], [7.48, 1.82, 22.41], [7.48, 6.69, 22.83], [10.2, 9.46, 0.51], [8.84, 4.57, 0.57], [8.84, 0.23, 0.78], [8.84, 7.23, 1.7], [10.2, 2.5, 1.78], [10.2, 4.4, 21.48], [8.84, 8.8, 21.66], [10.2, 1.82, 22.41], [10.2, 6.69, 22.83], [0.68, 9.69, 2.71], [2.04, 5.19, 2.87], [0.68, 0.72, 3.37], [2.04, 7.77, 3.96], [0.68, 3.28, 4.17], [2.03, 10.38, 4.85], [0.68, 5.85, 5.19], [2.04, 1.38, 5.6], [0.68, 8.44, 6.2], [2.04, 3.91, 6.44], [0.68, 10.97, 7.11], [2.04, 6.53, 7.48], [0.68, 2.01, 7.85], [2.04, 9.06, 8.51], [0.68, 4.6, 8.63], [0.68, 7.14, 9.83], [2.06, 2.77, 10.0], [0.68, 9.74, 10.75], [0.68, 4.86, 11.18], [0.68, 2.12, 12.18], [2.04, 6.96, 12.21], [2.02, 11.32, 12.41], [2.05, 4.31, 13.35], [0.68, 9.04, 13.44], [2.05, 1.83, 14.38], [0.68, 6.36, 14.53], [2.03, 10.82, 15.04], [0.68, 3.76, 15.61], [2.04, 8.26, 15.84], [0.68, 1.16, 16.56], [2.04, 5.69, 16.84], [0.68, 10.16, 17.28], [2.04, 3.09, 17.86], [0.68, 7.63, 18.11], [2.04, 0.56, 18.8], [0.68, 5.02, 19.13], [2.04, 9.58, 19.56], [0.68, 2.49, 20.17], [2.03, 6.94, 20.29], [0.68, 11.43, 21.09], [3.4, 9.69, 2.71], [4.76, 5.2, 2.88], [3.4, 0.72, 3.37], [4.76, 7.78, 3.95], [3.4, 3.28, 4.16], [4.76, 10.39, 4.87], [3.4, 5.85, 5.19], [4.76, 1.37, 5.6], [3.4, 8.45, 6.2], [4.76, 3.9, 6.44], [3.37, 10.97, 7.08], [4.76, 6.52, 7.47], [3.42, 1.99, 7.85], [4.77, 9.07, 8.52], [3.4, 4.6, 8.63], [4.75, 0.1, 9.41], [3.39, 7.14, 9.81], [4.76, 2.73, 10.0], [3.39, 9.7, 10.77], [3.4, 4.86, 11.19], [3.42, 2.17, 12.17], [4.77, 7.02, 12.17], [4.61, 11.28, 12.61], [4.76, 4.31, 13.36], [3.39, 9.02, 13.48], [4.76, 1.83, 14.37], [3.4, 6.36, 14.52], [4.76, 10.81, 15.13], [3.4, 3.76, 15.61], [4.75, 8.25, 15.88], [3.41, 1.16, 16.55], [4.76, 5.69, 16.86], [3.39, 10.17, 17.3], [4.76, 3.09, 17.86], [3.39, 7.63, 18.12], [4.76, 0.56, 18.8], [3.4, 5.02, 19.13], [4.75, 9.58, 19.56], [3.4, 2.49, 20.17], [4.75, 6.95, 20.29], [3.4, 11.44, 21.09], [6.12, 9.7, 2.71], [7.48, 5.2, 2.88], [6.12, 0.72, 3.37], [7.48, 7.78, 3.95], [6.12, 3.28, 4.16], [7.48, 10.39, 4.87], [6.12, 5.85, 5.19], [7.47, 1.37, 5.6], [6.12, 8.46, 6.2], [7.48, 3.9, 6.44], [6.12, 10.97, 7.09], [7.48, 6.52, 7.47], [6.12, 1.95, 7.88], [7.47, 9.07, 8.52], [6.12, 4.57, 8.62], [7.49, 0.09, 9.41], [6.12, 7.03, 9.75], [7.48, 2.73, 10.0], [6.12, 9.24, 11.08], [6.12, 4.82, 11.19], [6.12, 2.1, 12.15], [7.47, 7.02, 12.17], [7.63, 11.28, 12.61], [7.48, 4.31, 13.36], [6.12, 8.95, 13.68], [7.47, 1.83, 14.37], [6.12, 6.34, 14.54], [7.47, 10.81, 15.13], [6.12, 3.76, 15.61], [7.49, 8.25, 15.88], [6.12, 1.15, 16.55], [7.48, 5.69, 16.86], [6.12, 10.17, 17.33], [7.47, 3.09, 17.86], [6.12, 7.63, 18.13], [7.48, 0.56, 18.8], [6.12, 5.01, 19.14], [7.48, 9.58, 19.56], [6.12, 2.49, 20.17], [7.48, 6.95, 20.29], [6.12, 11.44, 21.1], [8.84, 9.7, 2.71], [10.2, 5.19, 2.87], [8.84, 0.72, 3.37], [10.19, 7.77, 3.96], [8.84, 3.28, 4.16], [10.21, 10.38, 4.85], [8.83, 5.85, 5.19], [10.2, 1.38, 5.6], [8.83, 8.45, 6.2], [10.19, 3.91, 6.44], [8.87, 10.97, 7.08], [10.19, 6.53, 7.48], [8.81, 1.99, 7.85], [10.19, 9.06, 8.51], [8.83, 4.6, 8.63], [10.14, 0.17, 9.26], [8.85, 7.14, 9.81], [10.18, 2.77, 10.0], [8.85, 9.7, 10.77], [8.84, 4.86, 11.19], [8.81, 2.17, 12.17], [10.19, 6.96, 12.22], [10.22, 11.32, 12.41], [10.19, 4.31, 13.35], [8.85, 9.02, 13.49], [10.19, 1.83, 14.38], [8.84, 6.36, 14.52], [10.2, 10.82, 15.04], [8.83, 3.76, 15.61], [10.2, 8.26, 15.84], [8.83, 1.16, 16.55], [10.2, 5.69, 16.84], [8.84, 10.17, 17.3], [10.19, 3.09, 17.86], [8.85, 7.63, 18.12], [10.19, 0.56, 18.8], [8.83, 5.02, 19.13], [10.2, 9.58, 19.56], [8.84, 2.49, 20.17], [10.2, 6.94, 20.29], [8.84, 11.44, 21.09], [2.09, 0.17, 9.26], [0.68, 0.14, 10.99]], "top_of_the_easiest_route_A": [[2.04, 9.46, 0.51], [0.68, 4.57, 0.57], [0.68, 0.23, 0.78], [0.68, 7.23, 1.7], [2.04, 2.5, 1.78], [2.04, 4.4, 21.48], [0.68, 8.8, 21.66], [2.04, 1.82, 22.41], [2.04, 6.69, 22.83], [4.76, 9.46, 0.51], [3.4, 4.57, 0.57], [3.4, 0.23, 0.78], [3.4, 7.23, 1.7], [4.76, 2.5, 1.78], [4.76, 4.4, 21.48], [3.4, 8.8, 21.66], [4.76, 1.82, 22.41], [4.76, 6.69, 22.83], [7.48, 9.46, 0.51], [6.12, 4.57, 0.57], [6.12, 0.23, 0.78], [6.12, 7.23, 1.7], [7.48, 2.5, 1.78], [7.48, 4.4, 21.48], [6.12, 8.8, 21.66], [7.48, 1.82, 22.41], [7.48, 6.69, 22.83], [10.2, 9.46, 0.51], [8.84, 4.57, 0.57], [8.84, 0.23, 0.78], [8.84, 7.23, 1.7], [10.2, 2.5, 1.78], [10.2, 4.4, 21.48], [8.84, 8.8, 21.66], [10.2, 1.82, 22.41], [10.2, 6.69, 22.83], [0.67, 9.69, 2.71], [2.04, 5.19, 2.88], [0.68, 0.72, 3.37], [2.04, 7.76, 3.95], [0.68, 3.27, 4.17], [2.02, 10.37, 4.85], [0.68, 5.84, 5.2], [2.04, 1.36, 5.61], [0.67, 8.44, 6.2], [2.04, 3.89, 6.45], [0.67, 10.96, 7.12], [2.04, 6.53, 7.47], [0.69, 1.98, 7.86], [2.03, 9.05, 8.5], [0.68, 4.61, 8.62], [0.68, 7.15, 9.82], [2.08, 2.77, 9.98], [0.66, 9.72, 10.76], [0.69, 4.91, 11.18], [0.8, 2.44, 12.23], [2.04, 6.96, 12.21], [2.01, 11.3, 12.41], [2.09, 4.43, 13.4], [0.66, 9.07, 13.43], [2.06, 1.84, 14.37], [0.67, 6.39, 14.54], [2.04, 10.81, 15.03], [0.69, 3.77, 15.61], [2.04, 8.27, 15.87], [0.7, 1.17, 16.55], [2.04, 5.69, 16.86], [0.68, 10.17, 17.28], [2.05, 3.1, 17.86], [0.68, 7.64, 18.12], [2.05, 0.57, 18.8], [0.68, 5.02, 19.13], [2.03, 9.58, 19.56], [0.68, 2.49, 20.17], [2.04, 6.95, 20.29], [0.68, 11.44, 21.09], [3.4, 9.69, 2.71], [4.76, 5.19, 2.88], [3.4, 0.72, 3.38], [4.76, 7.77, 3.95], [3.4, 3.27, 4.17], [4.75, 10.38, 4.86], [3.4, 5.84, 5.2], [4.76, 1.36, 5.6], [3.39, 8.45, 6.19], [4.75, 3.88, 6.45], [3.36, 10.97, 7.06], [4.76, 6.52, 7.47], [3.4, 1.95, 7.88], [4.74, 9.03, 8.49], [3.4, 4.59, 8.62], [4.74, 0.09, 9.44], [3.39, 7.12, 9.81], [4.77, 2.74, 10.01], [3.36, 9.65, 10.78], [3.42, 4.85, 11.18], [3.44, 2.19, 12.17], [4.77, 6.99, 12.18], [4.69, 10.92, 12.69], [4.78, 4.32, 13.36], [3.32, 8.87, 13.57], [4.77, 1.84, 14.37], [3.43, 6.38, 14.57], [4.76, 10.85, 15.19], [3.41, 3.77, 15.62], [4.77, 8.28, 15.87], [3.41, 1.16, 16.55], [4.77, 5.69, 16.86], [3.39, 10.18, 17.31], [4.76, 3.1, 17.86], [3.4, 7.64, 18.12], [4.76, 0.57, 18.8], [3.41, 5.02, 19.14], [4.76, 9.59, 19.56], [3.4, 2.49, 20.17], [4.76, 6.96, 20.28], [3.4, 11.44, 21.09], [6.12, 9.69, 2.71], [7.48, 5.19, 2.88], [6.11, 0.72, 3.37], [7.47, 7.77, 3.95], [6.11, 3.27, 4.17], [7.48, 10.38, 4.86], [6.11, 5.84, 5.2], [7.47, 1.36, 5.61], [6.12, 8.45, 6.19], [7.47, 3.89, 6.45], [6.13, 10.97, 7.08], [7.47, 6.53, 7.48], [6.11, 1.94, 7.89], [7.46, 9.05, 8.51], [6.12, 4.58, 8.62], [7.47, 0.08, 9.41], [6.11, 7.1, 9.8], [7.48, 2.74, 10.0], [6.11, 9.58, 10.81], [6.13, 4.84, 11.18], [6.14, 2.11, 12.16], [7.48, 6.98, 12.2], [7.44, 11.4, 12.37], [7.49, 4.34, 13.36], [6.14, 8.91, 13.56], [7.49, 1.83, 14.36], [6.13, 6.35, 14.55], [7.47, 10.83, 15.02], [6.13, 3.76, 15.61], [7.48, 8.29, 15.85], [6.12, 1.16, 16.55], [7.49, 5.69, 16.85], [6.14, 10.18, 17.32], [7.48, 3.1, 17.86], [6.13, 7.64, 18.12], [7.48, 0.57, 18.79], [6.12, 5.02, 19.14], [7.49, 9.58, 19.56], [6.12, 2.49, 20.17], [7.48, 6.95, 20.29], [6.12, 11.44, 21.1], [8.84, 9.69, 2.71], [10.19, 5.19, 2.88], [8.83, 0.72, 3.37], [10.19, 7.76, 3.95], [8.83, 3.27, 4.17], [10.19, 10.38, 4.88], [8.83, 5.84, 5.2], [10.2, 1.37, 5.6], [8.83, 8.45, 6.2], [10.19, 3.9, 6.45], [8.82, 10.97, 7.12], [10.19, 6.53, 7.48], [8.82, 1.96, 7.86], [10.18, 9.05, 8.51], [8.82, 4.6, 8.61], [10.17, 0.01, 9.23], [8.83, 7.13, 9.83], [10.18, 2.8, 10.0], [8.82, 9.71, 10.77], [8.84, 4.85, 11.18], [8.82, 2.16, 12.18], [10.19, 6.98, 12.21], [10.17, 11.35, 12.39], [10.2, 4.36, 13.37], [8.82, 9.08, 13.43], [10.21, 1.82, 14.36], [8.84, 6.38, 14.53], [10.19, 10.82, 15.03], [8.85, 3.77, 15.61], [10.2, 8.28, 15.84], [8.84, 1.17, 16.55], [10.2, 5.7, 16.85], [8.84, 10.18, 17.28], [10.2, 3.1, 17.86], [8.84, 7.64, 18.11], [10.2, 0.57, 18.8], [8.84, 5.02, 19.13], [10.2, 9.58, 19.55], [8.84, 2.49, 20.17], [10.2, 6.94, 20.3], [8.84, 11.44, 21.09], [2.03, 0.1, 9.45], [-0.18, 0.81, 11.17]]}, "run_times": ["search for forms and paths on the learned potential PET-MAD, 22 runs (107 to 201 atoms): 2 to 3,993 s each on 8 vCPUs (AMD EPYC, Intel Xeon).", "search for forms and paths on the learned potential PET-MAD, 3 runs (199 to 201 atoms): 2 to 11,499 s each on 16 vCPUs (AMD EPYC, Intel Xeon).", "force constants on the learned potential PET-MAD, from which DFT's optimiser starts, 28 runs (199 to 201 atoms): 62 to 559 s each on 8 vCPUs (AMD EPYC, Intel Xeon).", "r²SCAN relaxations of forms, paths and saddles in the DFT code, 32 runs (199 to 201 atoms): 21 to 266 s each on one H100.", "r²SCAN single point, with a search for lower electronic states, in the DFT code, 25 runs (108 to 201 atoms): 42 to 107 s each on one H100.", "PBEsol stresses of the perfect crystal, for its lattice, in the DFT code (1 atoms): 5 s on 16 vCPUs (AMD EPYC).", "PBEsol single point, with a search for lower electronic states, in the DFT code, 9 runs (199 to 201 atoms): 29 to 38 s each on one H100.", "RPBE stresses of the perfect crystal, for its lattice, in the DFT code (1 atoms): 5 s on 16 vCPUs (AMD EPYC).", "RPBE single point, with a search for lower electronic states, in the DFT code, 9 runs (199 to 201 atoms): 31 to 43 s each on one H100.", "r²SCAN single point, with a search for lower electronic states, in the DFT code, 2 runs (108 to 200 atoms): 49 to 76 s each on one H200.", "PBEsol single point, with a search for lower electronic states, in the DFT code (200 atoms): 31 s on one H200.", "RPBE single point, with a search for lower electronic states, in the DFT code (200 atoms): 30 s on one H200.", "r²SCAN relaxations of forms, paths and saddles in the DFT code, 3 runs (107 to 108 atoms): 422 to 1,919 s each on 8 vCPUs (Intel Xeon).", "PBEsol single point, with a search for lower electronic states, in the DFT code, 4 runs (107 to 108 atoms): 141 to 269 s each on 8 vCPUs (AMD EPYC, AMD EPYC 9755).", "RPBE single point, with a search for lower electronic states, in the DFT code, 4 runs (107 to 108 atoms): 148 to 576 s each on 8 vCPUs (AMD EPYC, Intel Xeon).", "r²SCAN single point, with a search for lower electronic states, in the DFT code, 2 runs (107 atoms): 363 to 620 s each on 16 vCPUs (AMD EPYC)."]}